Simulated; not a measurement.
{"material": "amorphous Ca₀.₉Pr₀.₁O₁.₀₅ on GaN", "family": "amorphous insulators on GaN and silicon carbide", "design": {"channel": "GaN", "host": "Ca", "guest": "Pr", "share": 0.1, "nitrogen": 0}, "what": "one periodic stack of amorphous Ca₀.₉Pr₀.₁O₁.₀₅ and GaN(0001), with two interfaces", "formula": "Ca50Ga120Pr6H18N120O68", "method": "Quenched from the melt with the learned potential PET-MAD, and partly relaxed in r²SCAN (our DFT code) with the channel's inner planes held. The barriers use this stack's line-up, HSE06 edges for the channel, and dielectric-dependent PBE0 edges for the vibrating glass. The channel is two mirrored halves, whose backs are capped with hydrogen and face each other across a gap.", "check_against_measurements": {"summary": "Barriers for holes were compared with 18 photoemission values from three groups, mostly of simple oxides on GaN. A change of insulator within one group's values was 0.63 eV off, against 1.03 eV for predicting no change, but among the metal oxides alone it was hardly better than predicting no change. Barriers for electrons failed the same check (1.6 eV off, no better than no change), and oxynitrides, the interface's own dipole and the other properties are unchecked.", "properties": {"barrier for holes": {"bar": "missed, with an error in a change of 0.63 eV, where 0.5 was allowed and predicting no change gives 1.03", "least_change_taken_as_resolved": "0.65 eV"}}, "failed": {"barrier for electrons": "an error in a change of 1.63 eV, against a bar of 0.50 and 1.60 for predicting no change"}}, "known_limit": "Against 12 measured cases on GaN and SiC, ten of this method's conduction edges were within about 0.8 eV, as often high as low. MgO's was about 3 eV too low, and that of an oxide of Al and Ti 1.5 eV too high. So a change in the barrier for electrons between insulators was no better than predicting none. Where our DFT code holds a lanthanide's 4f shell in the core, it uses pslibrary's PAW files with an added f projector. That projector was set by agreement with VASP, so a repeat in VASP isn't wholly independent.", "caveats": ["The learned potential treated Pr as La. DFT has Pr with its 4f shell in the core, so the edges leave out any 4f levels.", "By our own rule, a cell is partly crystallised if its cations' strongest Bragg peak is over half a perfect crystal's. Glassy ones have 0.15 to 0.4 of it, and some lie between.", "The hybrid's gaps of these glasses can miss those of real films by about 2 eV either way. Silica's is 9.9 eV against a measured 8.9 (Afanas'ev and Stesmans, 2000), and MgO's barriers on GaN are 2.3 eV for holes and 0.1 for electrons, against a measured 1.2 and 2.8 (Supardan and colleagues, 2019)."], "caution": "Some of these results are doubtful; see the notes after them.", "quench_ps": 13.8, "partly_crystallised": false, "strongest_bragg_peak_of_the_cations": 0.465, "barriers_ev": {"electrons": 1.121, "holes": 0.507}, "r2scan_gap_at_one_k_point_ev": 1.946, "largest_force_left_ev_angstrom": 0.222, "structure_from_learned_potential": {"lattice_angstrom": [[9.567, 5.524, 0.0], [-9.567, 5.524, 0.0], [0.0, 0.0, 50.913]], "sites_fractional": [["Ga", 0.9929, 0.491, 0.553], ["Ga", 0.183, 0.8288, 0.5539], ["Ga", 0.0017, 0.0017, 0.5437], ["Ga", 0.1807, 0.3463, 0.5529], ["Ga", 0.3368, 0.6679, 0.5448], ["Ga", 0.3263, 0.1568, 0.5529], ["Ga", 0.5158, 0.4976, 0.5532], ["Ga", 0.6578, 0.8233, 0.5525], ["Ga", 0.5139, 0.0154, 0.5532], ["Ga", 0.6694, 0.3343, 0.5438], ["Ga", 0.8458, 0.6792, 0.554], ["Ga", 0.8501, 0.1627, 0.5525], ["N", 0.1623, 0.656, 0.5382], ["N", 0.3402, 0.9993, 0.5393], ["N", 0.169, 0.1732, 0.5384], ["N", 0.3513, 0.5065, 0.5383], ["N", 0.5013, 0.8413, 0.5386], ["N", 0.4952, 0.323, 0.538], ["N", 0.6751, 0.6674, 0.5392], ["N", 0.8269, 0.9881, 0.5374], ["N", 0.6846, 0.1726, 0.5381], ["N", 0.8356, 0.5075, 0.5387], ["N", 0.0167, 0.8386, 0.5391], ["N", 0.0084, 0.3346, 0.539], ["Ga", 0.1645, 0.6654, 0.4997], ["Ga", 0.3341, 0.9997, 0.501], ["Ga", 0.1691, 0.1697, 0.4996], ["Ga", 0.3355, 0.4992, 0.4997], ["Ga", 0.5018, 0.8362, 0.4998], ["Ga", 0.4973, 0.3322, 0.4996], ["Ga", 0.6678, 0.6667, 0.501], ["Ga", 0.8305, 0.9984, 0.4992], ["Ga", 0.6686, 0.1653, 0.4995], ["Ga", 0.8358, 0.5033, 0.4998], ["Ga", 0.002, 0.8317, 0.5], ["Ga", 0.001, 0.3335, 0.5008], ["N", 0.0, 0.5, 0.4875], ["N", 0.1667, 0.8333, 0.4875], ["N", 0.0, 0.0, 0.4875], ["N", 0.1667, 0.3333, 0.4875], ["N", 0.3333, 0.6667, 0.4875], ["N", 0.3333, 0.1667, 0.4875], ["N", 0.5, 0.5, 0.4875], ["N", 0.6667, 0.8333, 0.4875], ["N", 0.5, 0.0, 0.4875], ["N", 0.6667, 0.3333, 0.4875], ["N", 0.8333, 0.6667, 0.4875], ["N", 0.8333, 0.1667, 0.4875], ["Ga", 0.0, 0.5, 0.4491], ["Ga", 0.1667, 0.8333, 0.4491], ["Ga", 0.0, 0.0, 0.4491], ["Ga", 0.1667, 0.3333, 0.4491], ["Ga", 0.3333, 0.6667, 0.4491], ["Ga", 0.3333, 0.1667, 0.4491], ["Ga", 0.5, 0.5, 0.4491], ["Ga", 0.6667, 0.8333, 0.4491], ["Ga", 0.5, 0.0, 0.4491], ["Ga", 0.6667, 0.3333, 0.4491], ["Ga", 0.8333, 0.6667, 0.4491], ["Ga", 0.8333, 0.1667, 0.4491], ["N", 0.1667, 0.6667, 0.4365], ["N", 0.3333, 1.0, 0.4365], ["N", 0.1667, 0.1667, 0.4365], ["N", 0.3333, 0.5, 0.4365], ["N", 0.5, 0.8333, 0.4365], ["N", 0.5, 0.3333, 0.4365], ["N", 0.6667, 0.6667, 0.4365], ["N", 0.8333, 1.0, 0.4365], ["N", 0.6667, 0.1667, 0.4365], ["N", 0.8333, 0.5, 0.4365], ["N", 0.0, 0.8333, 0.4365], ["N", 1.0, 0.3333, 0.4365], ["Ga", 0.1667, 0.6667, 0.3981], ["Ga", 0.3333, 1.0, 0.3981], ["Ga", 0.1667, 0.1667, 0.3981], ["Ga", 0.3333, 0.5, 0.3981], ["Ga", 0.5, 0.8333, 0.3981], ["Ga", 0.5, 0.3333, 0.3981], ["Ga", 0.6667, 0.6667, 0.3981], ["Ga", 0.8333, 1.0, 0.3981], ["Ga", 0.6667, 0.1667, 0.3981], ["Ga", 0.8333, 0.5, 0.3981], ["Ga", 0.0, 0.8333, 0.3981], ["Ga", 1.0, 0.3333, 0.3981], ["N", 0.0, 0.5, 0.3855], ["N", 0.1667, 0.8333, 0.3855], ["N", 0.0, 0.0, 0.3855], ["N", 0.1667, 0.3333, 0.3855], ["N", 0.3333, 0.6667, 0.3855], ["N", 0.3333, 0.1667, 0.3855], ["N", 0.5, 0.5, 0.3855], ["N", 0.6667, 0.8333, 0.3855], ["N", 0.5, 0.0, 0.3855], ["N", 0.6667, 0.3333, 0.3855], ["N", 0.8333, 0.6667, 0.3855], ["N", 0.8333, 0.1667, 0.3855], ["Ga", 0.0, 0.5, 0.347], ["Ga", 0.1667, 0.8333, 0.347], ["Ga", 0.0, 0.0, 0.347], ["Ga", 0.1667, 0.3333, 0.347], ["Ga", 0.3333, 0.6667, 0.347], ["Ga", 0.3333, 0.1667, 0.347], ["Ga", 0.5, 0.5, 0.347], ["Ga", 0.6667, 0.8333, 0.347], ["Ga", 0.5, 0.0, 0.347], ["Ga", 0.6667, 0.3333, 0.347], ["Ga", 0.8333, 0.6667, 0.347], ["Ga", 0.8333, 0.1667, 0.347], ["N", 0.1667, 0.6667, 0.3345], ["N", 0.3333, 1.0, 0.3345], ["N", 0.1667, 0.1667, 0.3345], ["N", 0.3333, 0.5, 0.3345], ["N", 0.5, 0.8333, 0.3345], ["N", 0.5, 0.3333, 0.3345], ["N", 0.6667, 0.6667, 0.3345], ["N", 0.8333, 1.0, 0.3345], ["N", 0.6667, 0.1667, 0.3345], ["N", 0.8333, 0.5, 0.3345], ["N", 0.0, 0.8333, 0.3345], ["N", 1.0, 0.3333, 0.3345], ["H", 0.3333, 1.0, 0.3144], ["H", 0.1667, 0.1667, 0.3144], ["H", 0.3333, 0.5, 0.3144], ["H", 0.5, 0.8333, 0.3144], ["H", 0.6667, 0.6667, 0.3144], ["H", 0.6667, 0.1667, 0.3144], ["H", 0.8333, 0.5, 0.3144], ["H", 0.0, 0.8333, 0.3144], ["H", 1.0, 0.3333, 0.3144], ["Ga", 0.9956, 0.5127, 0.9973], ["Ga", 0.1768, 0.8558, 0.003], ["Ga", 0.001, 0.9992, 0.0065], ["Ga", 0.1826, 0.3376, 0.9973], ["Ga", 0.3241, 0.6623, 0.9977], ["Ga", 0.3249, 0.1499, 0.9998], ["Ga", 0.5088, 0.5036, 0.9974], ["Ga", 0.6641, 0.8367, 0.9967], ["Ga", 0.5096, 0.0006, 0.0091], ["Ga", 0.6594, 0.3233, 0.9982], ["Ga", 0.8338, 0.6722, 0.0002], ["Ga", 0.8609, 0.1824, 0.9981], ["N", 0.1642, 0.6777, 0.0116], ["N", 0.3474, 0.0057, 0.0162], ["N", 0.1683, 0.1675, 0.0127], ["N", 0.3415, 0.5046, 0.0114], ["N", 0.496, 0.8268, 0.0124], ["N", 0.4918, 0.3246, 0.011], ["N", 0.6691, 0.6755, 0.0122], ["N", 0.8349, 0.0033, 0.0117], ["N", 0.6807, 0.1671, 0.0122], ["N", 0.8242, 0.4973, 0.0118], ["N", 0.0023, 0.8353, 0.0148], ["N", 0.0182, 0.352, 0.0112], ["Ga", 0.1661, 0.6669, 0.0503], ["Ga", 0.3336, 0.0009, 0.0537], ["Ga", 0.1685, 0.1693, 0.0517], ["Ga", 0.3348, 0.5004, 0.0498], ["Ga", 0.4991, 0.8287, 0.0514], ["Ga", 0.4993, 0.3331, 0.0499], ["Ga", 0.6665, 0.6675, 0.0503], ["Ga", 0.831, 0.0, 0.051], ["Ga", 0.6714, 0.1703, 0.0515], ["Ga", 0.8327, 0.4996, 0.0502], ["Ga", 0.9993, 0.8316, 0.0527], ["Ga", 0.0038, 0.3373, 0.0498], ["N", 0.0, 0.5, 0.0636], ["N", 0.1667, 0.8333, 0.0636], ["N", 0.0, 0.0, 0.0636], ["N", 0.1667, 0.3333, 0.0636], ["N", 0.3333, 0.6667, 0.0636], ["N", 0.3333, 0.1667, 0.0636], ["N", 0.5, 0.5, 0.0636], ["N", 0.6667, 0.8333, 0.0636], ["N", 0.5, 0.0, 0.0636], ["N", 0.6667, 0.3333, 0.0636], ["N", 0.8333, 0.6667, 0.0636], ["N", 0.8333, 0.1667, 0.0636], ["Ga", 0.0, 0.5, 0.102], ["Ga", 0.1667, 0.8333, 0.102], ["Ga", 0.0, 0.0, 0.102], ["Ga", 0.1667, 0.3333, 0.102], ["Ga", 0.3333, 0.6667, 0.102], ["Ga", 0.3333, 0.1667, 0.102], ["Ga", 0.5, 0.5, 0.102], ["Ga", 0.6667, 0.8333, 0.102], ["Ga", 0.5, 0.0, 0.102], ["Ga", 0.6667, 0.3333, 0.102], ["Ga", 0.8333, 0.6667, 0.102], ["Ga", 0.8333, 0.1667, 0.102], ["N", 0.1667, 0.6667, 0.1146], ["N", 0.3333, 1.0, 0.1146], ["N", 0.1667, 0.1667, 0.1146], ["N", 0.3333, 0.5, 0.1146], ["N", 0.5, 0.8333, 0.1146], ["N", 0.5, 0.3333, 0.1146], ["N", 0.6667, 0.6667, 0.1146], ["N", 0.8333, 1.0, 0.1146], ["N", 0.6667, 0.1667, 0.1146], ["N", 0.8333, 0.5, 0.1146], ["N", 0.0, 0.8333, 0.1146], ["N", 1.0, 0.3333, 0.1146], ["Ga", 0.1667, 0.6667, 0.153], ["Ga", 0.3333, 1.0, 0.153], ["Ga", 0.1667, 0.1667, 0.153], ["Ga", 0.3333, 0.5, 0.153], ["Ga", 0.5, 0.8333, 0.153], ["Ga", 0.5, 0.3333, 0.153], ["Ga", 0.6667, 0.6667, 0.153], ["Ga", 0.8333, 1.0, 0.153], ["Ga", 0.6667, 0.1667, 0.153], ["Ga", 0.8333, 0.5, 0.153], ["Ga", 0.0, 0.8333, 0.153], ["Ga", 1.0, 0.3333, 0.153], ["N", 0.0, 0.5, 0.1656], ["N", 0.1667, 0.8333, 0.1656], ["N", 0.0, 0.0, 0.1656], ["N", 0.1667, 0.3333, 0.1656], ["N", 0.3333, 0.6667, 0.1656], ["N", 0.3333, 0.1667, 0.1656], ["N", 0.5, 0.5, 0.1656], ["N", 0.6667, 0.8333, 0.1656], ["N", 0.5, 0.0, 0.1656], ["N", 0.6667, 0.3333, 0.1656], ["N", 0.8333, 0.6667, 0.1656], ["N", 0.8333, 0.1667, 0.1656], ["Ga", 0.0, 0.5, 0.204], ["Ga", 0.1667, 0.8333, 0.204], ["Ga", 0.0, 0.0, 0.204], ["Ga", 0.1667, 0.3333, 0.204], ["Ga", 0.3333, 0.6667, 0.204], ["Ga", 0.3333, 0.1667, 0.204], ["Ga", 0.5, 0.5, 0.204], ["Ga", 0.6667, 0.8333, 0.204], ["Ga", 0.5, 0.0, 0.204], ["Ga", 0.6667, 0.3333, 0.204], ["Ga", 0.8333, 0.6667, 0.204], ["Ga", 0.8333, 0.1667, 0.204], ["N", 0.1667, 0.6667, 0.2166], ["N", 0.3333, 1.0, 0.2166], ["N", 0.1667, 0.1667, 0.2166], ["N", 0.3333, 0.5, 0.2166], ["N", 0.5, 0.8333, 0.2166], ["N", 0.5, 0.3333, 0.2166], ["N", 0.6667, 0.6667, 0.2166], ["N", 0.8333, 1.0, 0.2166], ["N", 0.6667, 0.1667, 0.2166], ["N", 0.8333, 0.5, 0.2166], ["N", 0.0, 0.8333, 0.2166], ["N", 1.0, 0.3333, 0.2166], ["H", 0.3333, 1.0, 0.2367], ["H", 0.1667, 0.1667, 0.2367], ["H", 0.3333, 0.5, 0.2367], ["H", 0.5, 0.8333, 0.2367], ["H", 0.6667, 0.6667, 0.2367], ["H", 0.6667, 0.1667, 0.2367], ["H", 0.8333, 0.5, 0.2367], ["H", 0.0, 0.8333, 0.2367], ["H", 1.0, 0.3333, 0.2367], ["Ca", 0.9836, 0.3842, 0.8546], ["Pr", 0.3228, 0.2561, 0.7757], ["O", 0.0074, 0.9028, 0.9232], ["O", 0.5398, 0.4613, 0.855], ["O", 0.1368, 0.5235, 0.6378], ["Ca", 0.9217, 0.4097, 0.6613], ["O", 0.7057, 0.009, 0.6845], ["Ca", 0.2929, 0.9794, 0.8322], ["O", 0.4882, 0.2333, 0.6378], ["O", 0.1483, 0.9223, 0.6338], ["Ca", 0.0161, 0.2097, 0.8089], ["Ca", 0.1678, 0.9278, 0.7115], ["O", 0.3615, 0.3123, 0.693], ["Ca", 0.413, 0.4477, 0.9308], ["Ca", 0.5116, 0.9155, 0.71], ["O", 0.7078, 0.5998, 0.9099], ["Ca", 0.0242, 0.6583, 0.614], ["O", 0.2252, 0.791, 0.5871], ["O", 0.8326, 0.5934, 0.7882], ["O", 0.1439, 0.2095, 0.6381], ["O", 0.8883, 0.1563, 0.8518], ["O", 0.709, 0.5923, 0.7026], ["O", 0.9, 0.1246, 0.5848], ["O", 0.0056, 0.5882, 0.8758], ["O", 0.0296, 0.3078, 0.6893], ["O", 0.0429, 0.0208, 0.6961], ["O", 0.2274, 0.402, 0.5869], ["Ca", 0.1375, 0.2265, 0.7172], ["Ca", 0.27, 0.1161, 0.6625], ["Ca", 0.4347, 0.7951, 0.9337], ["Ca", 0.359, 0.9898, 0.6119], ["O", 0.4934, 0.7064, 0.7064], ["O", 0.6755, 0.8541, 0.8594], ["Ca", 0.5787, 0.6514, 0.88], ["Ca", 0.6601, 0.9164, 0.8186], ["O", 0.5637, 0.4677, 0.5863], ["Ca", 0.2378, 0.4206, 0.6628], ["O", 0.9785, 0.5307, 0.9613], ["Pr", 0.6523, 0.563, 0.8171], ["Ca", 0.8183, 0.2409, 0.7147], ["O", 0.995, 0.7788, 0.7383], ["Ca", 0.8287, 0.823, 0.7144], ["O", 0.2126, 0.9928, 0.9736], ["Ca", 0.7431, 0.4944, 0.947], ["O", 0.9086, 0.4102, 0.7466], ["Ca", 0.4909, 0.6959, 0.7596], ["Pr", 0.012, 0.6604, 0.8262], ["O", 0.2552, 0.3236, 0.8129], ["Ca", 0.92, 0.0907, 0.6658], ["Ca", 0.6144, 0.2108, 0.8304], ["O", 0.0479, 0.4388, 0.8061], ["Ca", 0.0902, 0.4246, 0.9479], ["O", 0.7016, 0.1324, 0.7967], ["Ca", 0.9171, 0.9493, 0.8485], ["Ca", 0.8392, 0.381, 0.7891], ["O", 0.5386, 0.6838, 0.8038], ["Ca", 0.487, 0.5083, 0.718], ["Pr", 0.0269, 0.9887, 0.6108], ["O", 0.0435, 0.206, 0.7594], ["O", 0.9043, 0.2086, 0.9629], ["O", 0.152, 0.0101, 0.8596], ["Ca", 0.2483, 0.6657, 0.8803], ["Ca", 0.2989, 0.298, 0.8611], ["O", 0.4728, 0.5628, 0.6405], ["O", 0.5617, 0.0837, 0.5869], ["Ca", 0.7823, 0.7922, 0.9374], ["Ca", 0.7689, 0.5178, 0.8741], ["O", 0.9366, 0.4548, 0.5874], ["Ca", 0.0905, 0.7753, 0.9465], ["O", 0.4341, 0.1722, 0.8052], ["O", 0.6419, 0.278, 0.9636], ["O", 0.2501, 0.7405, 0.8376], ["O", 0.3323, 0.2369, 0.9091], ["Ca", 0.6847, 0.671, 0.6106], ["Ca", 0.3585, 0.6687, 0.6153], ["O", 0.2745, 0.1219, 0.5874], ["O", 0.2145, 0.3222, 0.9616], ["Ca", 0.4865, 0.2079, 0.7156], ["Pr", 0.2934, 0.57, 0.8175], ["Ca", 0.8033, 0.5385, 0.7406], ["O", 0.6501, 0.8737, 0.962], ["O", 0.6388, 0.0789, 0.7385], ["O", 0.5597, 0.3485, 0.7523], ["O", 0.313, 0.0468, 0.7464], ["Ca", 0.7052, 0.3222, 0.6084], ["Ca", 0.8015, 0.0521, 0.7641], ["Ca", 0.5898, 0.7898, 0.6636], ["O", 0.4095, 0.6276, 0.9071], ["O", 0.5999, 0.7857, 0.5867], ["O", 0.5001, 0.0601, 0.8603], ["O", 0.8423, 0.7066, 0.8461], ["Ca", 0.129, 0.4559, 0.7587], ["O", 0.2829, 0.6426, 0.9629], ["Ca", 0.5899, 0.1039, 0.6606], ["O", 0.8736, 0.9744, 0.805], ["Ca", 0.4055, 0.0626, 0.8996], ["Ca", 0.1655, 0.1142, 0.9385], ["O", 0.562, 0.5176, 0.9635], ["Ca", 0.3643, 0.3321, 0.6101], ["Ca", 0.685, 0.1077, 0.9511], ["O", 0.2885, 0.6879, 0.7705], ["O", 0.8902, 0.7378, 0.5885], ["O", 0.2178, 0.4652, 0.8589], ["Ca", 0.678, 0.0356, 0.8771], ["O", 0.2452, 0.8303, 0.9109], ["O", 0.6979, 0.3083, 0.6878], ["Ca", 0.1905, 0.8215, 0.7653], ["O", 0.5742, 0.0187, 0.9154], ["O", 0.8086, 0.5125, 0.6377], ["Ca", 0.0637, 0.8277, 0.8874], ["O", 0.8731, 0.7125, 0.9657], ["Ca", 0.0252, 0.3285, 0.6092], ["Ca", 0.6928, 0.9965, 0.6099], ["Pr", 0.6245, 0.4493, 0.6652], ["O", 0.4887, 0.8822, 0.6359], ["O", 0.8042, 0.2223, 0.6346], ["O", 0.339, 0.4517, 0.7519], ["O", 0.384, 0.0181, 0.6892], ["O", 0.7377, 0.8325, 0.7523], ["O", 0.1115, 0.8609, 0.8013], ["Ca", 0.5318, 0.1307, 0.7694], ["O", 0.7968, 0.4211, 0.8347], ["Ca", 0.9144, 0.8333, 0.7782], ["O", 0.8084, 0.8959, 0.6352]]}, "structure_after_r2scan": {"lattice_angstrom": [[9.567, 5.524, 0.0], [-9.567, 5.524, 0.0], [0.0, 0.0, 50.913]], "sites_fractional": [["Ga", 0.9872, 0.4902, 0.5536], ["Ga", 0.1765, 0.8251, 0.5541], ["Ga", 0.001, 0.0007, 0.5443], ["Ga", 0.1741, 0.3466, 0.5532], ["Ga", 0.3349, 0.6667, 0.5457], ["Ga", 0.3208, 0.1562, 0.5532], ["Ga", 0.5104, 0.495, 0.5532], ["Ga", 0.6543, 0.8231, 0.5525], ["Ga", 0.5071, 0.0142, 0.5531], ["Ga", 0.6673, 0.3329, 0.5447], ["Ga", 0.8397, 0.6786, 0.5539], ["Ga", 0.8441, 0.1605, 0.5526], ["N", 0.1598, 0.6542, 0.5386], ["N", 0.3334, 0.9973, 0.5395], ["N", 0.1653, 0.1742, 0.5383], ["N", 0.3465, 0.5041, 0.5385], ["N", 0.4977, 0.841, 0.5384], ["N", 0.4927, 0.3212, 0.5383], ["N", 0.6695, 0.6655, 0.5391], ["N", 0.8261, 0.9876, 0.5377], ["N", 0.6798, 0.1702, 0.5382], ["N", 0.8315, 0.5073, 0.5386], ["N", 0.0122, 0.8362, 0.5391], ["N", 0.0021, 0.3333, 0.5392], ["Ga", 0.1642, 0.665, 0.5002], ["Ga", 0.3332, 0.9994, 0.5012], ["Ga", 0.1685, 0.1699, 0.4999], ["Ga", 0.3352, 0.4992, 0.5001], ["Ga", 0.501, 0.836, 0.5], ["Ga", 0.4972, 0.3318, 0.4999], ["Ga", 0.6673, 0.6665, 0.501], ["Ga", 0.8305, 0.9983, 0.4996], ["Ga", 0.6684, 0.1653, 0.4998], ["Ga", 0.835, 0.5031, 0.5001], ["Ga", 0.0017, 0.8316, 0.5003], ["Ga", 0.0005, 0.3336, 0.5011], ["N", 0.0, 0.5, 0.4875], ["N", 0.1667, 0.8333, 0.4875], ["N", 0.0, 0.0, 0.4875], ["N", 0.1667, 0.3333, 0.4875], ["N", 0.3333, 0.6667, 0.4875], ["N", 0.3333, 0.1667, 0.4875], ["N", 0.5, 0.5, 0.4875], ["N", 0.6667, 0.8333, 0.4875], ["N", 0.5, 0.0, 0.4875], ["N", 0.6667, 0.3333, 0.4875], ["N", 0.8333, 0.6667, 0.4875], ["N", 0.8333, 0.1667, 0.4875], ["Ga", 0.0, 0.5, 0.4491], ["Ga", 0.1667, 0.8333, 0.4491], ["Ga", 0.0, 0.0, 0.4491], ["Ga", 0.1667, 0.3333, 0.4491], ["Ga", 0.3333, 0.6667, 0.4491], ["Ga", 0.3333, 0.1667, 0.4491], ["Ga", 0.5, 0.5, 0.4491], ["Ga", 0.6667, 0.8333, 0.4491], ["Ga", 0.5, 0.0, 0.4491], ["Ga", 0.6667, 0.3333, 0.4491], ["Ga", 0.8333, 0.6667, 0.4491], ["Ga", 0.8333, 0.1667, 0.4491], ["N", 0.1667, 0.6667, 0.4365], ["N", 0.3333, 1.0, 0.4365], ["N", 0.1667, 0.1667, 0.4365], ["N", 0.3333, 0.5, 0.4365], ["N", 0.5, 0.8333, 0.4365], ["N", 0.5, 0.3333, 0.4365], ["N", 0.6667, 0.6667, 0.4365], ["N", 0.8333, 1.0, 0.4365], ["N", 0.6667, 0.1667, 0.4365], ["N", 0.8333, 0.5, 0.4365], ["N", 0.0, 0.8333, 0.4365], ["N", 1.0, 0.3333, 0.4365], ["Ga", 0.1667, 0.6667, 0.3981], ["Ga", 0.3333, 1.0, 0.3981], ["Ga", 0.1667, 0.1667, 0.3981], ["Ga", 0.3333, 0.5, 0.3981], ["Ga", 0.5, 0.8333, 0.3981], ["Ga", 0.5, 0.3333, 0.3981], ["Ga", 0.6667, 0.6667, 0.3981], ["Ga", 0.8333, 1.0, 0.3981], ["Ga", 0.6667, 0.1667, 0.3981], ["Ga", 0.8333, 0.5, 0.3981], ["Ga", 0.0, 0.8333, 0.3981], ["Ga", 1.0, 0.3333, 0.3981], ["N", 0.0, 0.5, 0.3855], ["N", 0.1667, 0.8333, 0.3855], ["N", 0.0, 0.0, 0.3855], ["N", 0.1667, 0.3333, 0.3855], ["N", 0.3333, 0.6667, 0.3855], ["N", 0.3333, 0.1667, 0.3855], ["N", 0.5, 0.5, 0.3855], ["N", 0.6667, 0.8333, 0.3855], ["N", 0.5, 0.0, 0.3855], ["N", 0.6667, 0.3333, 0.3855], ["N", 0.8333, 0.6667, 0.3855], ["N", 0.8333, 0.1667, 0.3855], ["Ga", 0.0, 0.5, 0.347], ["Ga", 0.1667, 0.8333, 0.347], ["Ga", 0.0, 0.0, 0.347], ["Ga", 0.1667, 0.3333, 0.347], ["Ga", 0.3333, 0.6667, 0.347], ["Ga", 0.3333, 0.1667, 0.347], ["Ga", 0.5, 0.5, 0.347], ["Ga", 0.6667, 0.8333, 0.347], ["Ga", 0.5, 0.0, 0.347], ["Ga", 0.6667, 0.3333, 0.347], ["Ga", 0.8333, 0.6667, 0.347], ["Ga", 0.8333, 0.1667, 0.347], ["N", 0.1667, 0.6667, 0.3345], ["N", 0.3333, 1.0, 0.3345], ["N", 0.1667, 0.1667, 0.3345], ["N", 0.3333, 0.5, 0.3345], ["N", 0.5, 0.8333, 0.3345], ["N", 0.5, 0.3333, 0.3345], ["N", 0.6667, 0.6667, 0.3345], ["N", 0.8333, 1.0, 0.3345], ["N", 0.6667, 0.1667, 0.3345], ["N", 0.8333, 0.5, 0.3345], ["N", 0.0, 0.8333, 0.3345], ["N", 1.0, 0.3333, 0.3345], ["H", 0.3333, 1.0, 0.3144], ["H", 0.1667, 0.1667, 0.3144], ["H", 0.3333, 0.5, 0.3144], ["H", 0.5, 0.8333, 0.3144], ["H", 0.6667, 0.6667, 0.3144], ["H", 0.6667, 0.1667, 0.3144], ["H", 0.8333, 0.5, 0.3144], ["H", 0.0, 0.8333, 0.3144], ["H", 1.0, 0.3333, 0.3144], ["Ga", 0.993, 0.5076, 0.9967], ["Ga", 0.1658, 0.8448, 0.0041], ["Ga", 0.0124, 0.995, 0.0017], ["Ga", 0.1766, 0.3379, 0.9975], ["Ga", 0.3257, 0.666, 0.9993], ["Ga", 0.3205, 0.1564, 0.001], ["Ga", 0.5049, 0.5019, 0.9979], ["Ga", 0.6638, 0.8373, 0.9969], ["Ga", 0.5067, 0.0, 0.008], ["Ga", 0.6591, 0.3197, 0.9985], ["Ga", 0.8276, 0.6665, 0.0004], ["Ga", 0.8605, 0.174, 0.9971], ["N", 0.1603, 0.6721, 0.0126], ["N", 0.3403, 0.0032, 0.014], ["N", 0.1656, 0.1706, 0.0136], ["N", 0.3385, 0.5043, 0.0117], ["N", 0.4967, 0.829, 0.0131], ["N", 0.4927, 0.3243, 0.0114], ["N", 0.665, 0.673, 0.0124], ["N", 0.8411, 0.9984, 0.0107], ["N", 0.6794, 0.1634, 0.0122], ["N", 0.8226, 0.4939, 0.0117], ["N", 0.9947, 0.8268, 0.0154], ["N", 0.0118, 0.3473, 0.011], ["Ga", 0.1648, 0.6656, 0.0507], ["Ga", 0.3333, 0.0009, 0.0528], ["Ga", 0.1662, 0.1684, 0.0515], ["Ga", 0.3342, 0.4998, 0.0499], ["Ga", 0.4997, 0.8295, 0.0515], ["Ga", 0.4995, 0.3332, 0.05], ["Ga", 0.6662, 0.6677, 0.0502], ["Ga", 0.8337, 0.9996, 0.0497], ["Ga", 0.6717, 0.1696, 0.0512], ["Ga", 0.8327, 0.4996, 0.05], ["Ga", 0.9977, 0.8319, 0.0526], ["Ga", 0.0026, 0.3363, 0.0495], ["N", 0.0, 0.5, 0.0636], ["N", 0.1667, 0.8333, 0.0636], ["N", 0.0, 0.0, 0.0636], ["N", 0.1667, 0.3333, 0.0636], ["N", 0.3333, 0.6667, 0.0636], ["N", 0.3333, 0.1667, 0.0636], ["N", 0.5, 0.5, 0.0636], ["N", 0.6667, 0.8333, 0.0636], ["N", 0.5, 0.0, 0.0636], ["N", 0.6667, 0.3333, 0.0636], ["N", 0.8333, 0.6667, 0.0636], ["N", 0.8333, 0.1667, 0.0636], ["Ga", 0.0, 0.5, 0.102], ["Ga", 0.1667, 0.8333, 0.102], ["Ga", 0.0, 0.0, 0.102], ["Ga", 0.1667, 0.3333, 0.102], ["Ga", 0.3333, 0.6667, 0.102], ["Ga", 0.3333, 0.1667, 0.102], ["Ga", 0.5, 0.5, 0.102], ["Ga", 0.6667, 0.8333, 0.102], ["Ga", 0.5, 0.0, 0.102], ["Ga", 0.6667, 0.3333, 0.102], ["Ga", 0.8333, 0.6667, 0.102], ["Ga", 0.8333, 0.1667, 0.102], ["N", 0.1667, 0.6667, 0.1146], ["N", 0.3333, 1.0, 0.1146], ["N", 0.1667, 0.1667, 0.1146], ["N", 0.3333, 0.5, 0.1146], ["N", 0.5, 0.8333, 0.1146], ["N", 0.5, 0.3333, 0.1146], ["N", 0.6667, 0.6667, 0.1146], ["N", 0.8333, 1.0, 0.1146], ["N", 0.6667, 0.1667, 0.1146], ["N", 0.8333, 0.5, 0.1146], ["N", 0.0, 0.8333, 0.1146], ["N", 1.0, 0.3333, 0.1146], ["Ga", 0.1667, 0.6667, 0.153], ["Ga", 0.3333, 1.0, 0.153], ["Ga", 0.1667, 0.1667, 0.153], ["Ga", 0.3333, 0.5, 0.153], ["Ga", 0.5, 0.8333, 0.153], ["Ga", 0.5, 0.3333, 0.153], ["Ga", 0.6667, 0.6667, 0.153], ["Ga", 0.8333, 1.0, 0.153], ["Ga", 0.6667, 0.1667, 0.153], ["Ga", 0.8333, 0.5, 0.153], ["Ga", 0.0, 0.8333, 0.153], ["Ga", 1.0, 0.3333, 0.153], ["N", 0.0, 0.5, 0.1656], ["N", 0.1667, 0.8333, 0.1656], ["N", 0.0, 0.0, 0.1656], ["N", 0.1667, 0.3333, 0.1656], ["N", 0.3333, 0.6667, 0.1656], ["N", 0.3333, 0.1667, 0.1656], ["N", 0.5, 0.5, 0.1656], ["N", 0.6667, 0.8333, 0.1656], ["N", 0.5, 0.0, 0.1656], ["N", 0.6667, 0.3333, 0.1656], ["N", 0.8333, 0.6667, 0.1656], ["N", 0.8333, 0.1667, 0.1656], ["Ga", 0.0, 0.5, 0.204], ["Ga", 0.1667, 0.8333, 0.204], ["Ga", 0.0, 0.0, 0.204], ["Ga", 0.1667, 0.3333, 0.204], ["Ga", 0.3333, 0.6667, 0.204], ["Ga", 0.3333, 0.1667, 0.204], ["Ga", 0.5, 0.5, 0.204], ["Ga", 0.6667, 0.8333, 0.204], ["Ga", 0.5, 0.0, 0.204], ["Ga", 0.6667, 0.3333, 0.204], ["Ga", 0.8333, 0.6667, 0.204], ["Ga", 0.8333, 0.1667, 0.204], ["N", 0.1667, 0.6667, 0.2166], ["N", 0.3333, 1.0, 0.2166], ["N", 0.1667, 0.1667, 0.2166], ["N", 0.3333, 0.5, 0.2166], ["N", 0.5, 0.8333, 0.2166], ["N", 0.5, 0.3333, 0.2166], ["N", 0.6667, 0.6667, 0.2166], ["N", 0.8333, 1.0, 0.2166], ["N", 0.6667, 0.1667, 0.2166], ["N", 0.8333, 0.5, 0.2166], ["N", 0.0, 0.8333, 0.2166], ["N", 1.0, 0.3333, 0.2166], ["H", 0.3333, 1.0, 0.2367], ["H", 0.1667, 0.1667, 0.2367], ["H", 0.3333, 0.5, 0.2367], ["H", 0.5, 0.8333, 0.2367], ["H", 0.6667, 0.6667, 0.2367], ["H", 0.6667, 0.1667, 0.2367], ["H", 0.8333, 0.5, 0.2367], ["H", 0.0, 0.8333, 0.2367], ["H", 1.0, 0.3333, 0.2367], ["Ca", 0.9252, 0.3613, 0.8538], ["Pr", 0.2823, 0.2443, 0.7748], ["O", 0.9649, 0.8854, 0.9225], ["O", 0.4857, 0.4439, 0.853], ["O", 0.108, 0.52, 0.6383], ["Ca", 0.889, 0.4057, 0.6622], ["O", 0.6646, 0.9884, 0.6851], ["Ca", 0.2346, 0.9584, 0.8316], ["O", 0.4579, 0.2234, 0.6377], ["O", 0.1226, 0.9158, 0.6337], ["Ca", 0.9492, 0.1903, 0.8059], ["Ca", 0.123, 0.9209, 0.7116], ["O", 0.3329, 0.3103, 0.691], ["Ca", 0.402, 0.4191, 0.9316], ["Ca", 0.4628, 0.8954, 0.7087], ["O", 0.6406, 0.5656, 0.9105], ["Ca", 0.9991, 0.6595, 0.6149], ["O", 0.2085, 0.7831, 0.5878], ["O", 0.7724, 0.5869, 0.7893], ["O", 0.1117, 0.2052, 0.6376], ["O", 0.8302, 0.131, 0.851], ["O", 0.6602, 0.5859, 0.7028], ["O", 0.8817, 0.1219, 0.5857], ["O", 0.9527, 0.5666, 0.8769], ["O", 0.9895, 0.3028, 0.6901], ["O", 0.0035, 0.0169, 0.6962], ["O", 0.2093, 0.409, 0.5872], ["Ca", 0.092, 0.2198, 0.7186], ["Ca", 0.2384, 0.1104, 0.6625], ["Ca", 0.4103, 0.7899, 0.9324], ["Ca", 0.3344, 0.9891, 0.6117], ["O", 0.4185, 0.6783, 0.6993], ["O", 0.6115, 0.8147, 0.8588], ["Ca", 0.5007, 0.6133, 0.8814], ["Ca", 0.5972, 0.9098, 0.8201], ["O", 0.5461, 0.4614, 0.5868], ["Ca", 0.2119, 0.4235, 0.6647], ["O", 0.9798, 0.5295, 0.961], ["Pr", 0.6173, 0.5952, 0.8205], ["Ca", 0.7773, 0.2347, 0.7168], ["O", 0.9443, 0.7712, 0.7381], ["Ca", 0.7863, 0.8176, 0.7135], ["O", 0.1579, 0.9893, 0.976], ["Ca", 0.7295, 0.4824, 0.9466], ["O", 0.8552, 0.4067, 0.7471], ["Ca", 0.4275, 0.6706, 0.7613], ["Pr", 0.9551, 0.638, 0.8259], ["O", 0.1881, 0.3069, 0.8102], ["Ca", 0.8822, 0.0869, 0.6663], ["Ca", 0.5506, 0.2076, 0.8316], ["O", 0.9862, 0.4253, 0.8056], ["Ca", 0.1322, 0.4688, 0.9447], ["O", 0.6432, 0.1192, 0.7973], ["Ca", 0.8689, 0.9393, 0.8479], ["Ca", 0.7706, 0.3668, 0.7889], ["O", 0.4743, 0.6776, 0.8042], ["Ca", 0.4375, 0.5062, 0.7162], ["Pr", 0.9971, 0.9887, 0.6121], ["O", 0.9667, 0.1859, 0.7576], ["O", 0.901, 0.1844, 0.9621], ["O", 0.1042, 0.0107, 0.8583], ["Ca", 0.1874, 0.641, 0.8805], ["Ca", 0.2384, 0.2769, 0.8526], ["O", 0.4499, 0.5498, 0.6398], ["O", 0.5434, 0.0846, 0.5867], ["Ca", 0.7418, 0.7647, 0.938], ["Ca", 0.7212, 0.5053, 0.8742], ["O", 0.9199, 0.4541, 0.5874], ["Ca", 0.0647, 0.7763, 0.9459], ["O", 0.3691, 0.1485, 0.8057], ["O", 0.6414, 0.2717, 0.964], ["O", 0.191, 0.7228, 0.8384], ["O", 0.3019, 0.2005, 0.9159], ["Ca", 0.6652, 0.6656, 0.611], ["Ca", 0.3172, 0.6631, 0.6148], ["O", 0.2557, 0.1215, 0.587], ["O", 0.2102, 0.3305, 0.9622], ["Ca", 0.4496, 0.198, 0.7162], ["Pr", 0.2317, 0.5542, 0.8169], ["Ca", 0.7487, 0.5321, 0.7415], ["O", 0.6368, 0.8678, 0.9621], ["O", 0.5804, 0.0665, 0.7377], ["O", 0.5135, 0.3279, 0.7549], ["O", 0.2551, 0.0425, 0.7471], ["Ca", 0.6752, 0.3195, 0.6095], ["Ca", 0.7301, 0.0231, 0.7636], ["Ca", 0.5508, 0.7761, 0.6621], ["O", 0.3353, 0.5851, 0.9113], ["O", 0.5909, 0.7863, 0.5862], ["O", 0.4542, 0.0408, 0.8597], ["O", 0.8118, 0.7052, 0.8494], ["Ca", 0.0667, 0.4386, 0.7589], ["O", 0.2862, 0.6667, 0.9652], ["Ca", 0.5577, 0.0968, 0.6611], ["O", 0.8035, 0.9466, 0.8046], ["Ca", 0.3691, 0.0483, 0.9009], ["Ca", 0.1107, 0.1072, 0.9391], ["O", 0.5543, 0.5098, 0.9641], ["Ca", 0.3416, 0.3326, 0.6106], ["Ca", 0.6843, 0.1021, 0.9493], ["O", 0.2284, 0.6688, 0.7709], ["O", 0.8747, 0.7407, 0.5884], ["O", 0.165, 0.4462, 0.8582], ["Ca", 0.6281, 0.0111, 0.876], ["O", 0.2093, 0.8162, 0.9105], ["O", 0.6605, 0.299, 0.6881], ["Ca", 0.1345, 0.807, 0.7652], ["O", 0.5477, 0.0089, 0.9156], ["O", 0.7765, 0.5105, 0.6377], ["Ca", 0.0235, 0.8221, 0.886], ["O", 0.8533, 0.6993, 0.9655], ["Ca", 0.0022, 0.3252, 0.6102], ["Ca", 0.6675, 0.9929, 0.61], ["Pr", 0.5858, 0.4393, 0.6656], ["O", 0.4594, 0.8775, 0.6346], ["O", 0.7754, 0.2159, 0.6357], ["O", 0.2788, 0.43, 0.7493], ["O", 0.3436, 0.0092, 0.69], ["O", 0.6694, 0.806, 0.7501], ["O", 0.0536, 0.8421, 0.8009], ["Ca", 0.4725, 0.1072, 0.7703], ["O", 0.7477, 0.4071, 0.8355], ["Ca", 0.8635, 0.8221, 0.7773], ["O", 0.7831, 0.8947, 0.6351]]}, "definitions": "The barrier for holes is the channel's valence edge less the insulator's, and that for electrons is the insulator's conduction edge less the channel's. By our own rule, the glass's valence edge passes over one filled level for every 20 anions, which in oxides usually puts it 0.2 to 0.7 eV under the highest, and with nitrogen can put it further. Its conduction edge passes over up to as many empty levels that are spread over fewer than ten atoms.", "notes_on_the_results": {"caveats": ["Half or more of this design's stacks partly crystallised, so its mean barriers aren't those of a wholly amorphous insulator."]}, "run_times": ["r²SCAN and HSE06 on the channel's crystal in our DFT code (4 atoms): 11 s on 16 vCPUs (Intel Xeon).", "melt, quench and vibrations of the glass with PET-MAD, 6 runs (115 atoms): 1,529 to 2,124 s each on 4 vCPUs (AMD EPYC).", "r²SCAN relaxation of the glass in our DFT code, 6 runs (115 atoms): 325 to 886 s each on 16 vCPUs (Intel Xeon).", "levels of the glass in our DFT code, once with HSE06 and twice with dielectric-dependent PBE0, 6 runs (115 atoms): 472 to 1,372 s each on 16 vCPUs (Intel Xeon).", "melt and quench of the insulator on the channel with PET-MAD, 10 runs (292 atoms): 1,113 to 1,655 s each on 16 vCPUs (AMD EPYC).", "r²SCAN relaxation of the stack in our DFT code, 10 runs (382 atoms): 579 to 1,709 s each on 16 vCPUs (Intel Xeon)."]}